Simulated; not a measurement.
{"formula": "NaAu(IO3)4", "space_group": "P1", "property": "point defect", "of": {"defect": "interstitial H"}, "method": {"name": "HSE06 supercell at one k-point, with the atoms held where r²SCAN left them after a search in PBEsol, and corrected for its size", "program": "VASP 6.6.1, with our DFT code for the band gap and the permittivities, and pydefect 0.10.1 for the correction"}, "notes": ["Charges from +1 to −1 were calculated, in a supercell of 72 atoms whose images lie 10.4 Å apart. There, at one mean-value k-point, away from Γ, VASP relaxed twelve defect structures with PBEsol, and then, with r²SCAN, the best at each charge that the defect held. A relaxation stops, often at its first step in the second functional, once it is predicted to gain under 4 meV more in the first or 8 meV in the second, and that gain is counted. One that runs out of steps may have up to 50 meV left. The size correction (after Kumagai and Oba) uses a static permittivity of 7.1 to 10.3 by axis.", "VASP then ran HSE06 on three of the defect's structures and on the perfect cell, with the atoms held. Those are the states that were stable in r²SCAN or might become so, and the hybrid hasn't tested any other charge. The valence-band top is the perfect cell's highest level, moved by r²SCAN's step from its k-point to the true top, and the gap of 3.6 eV is HSE06's by our DFT code. These values leave out spin–orbit coupling, which hardly changes the ground state's gap.", "Only its likeliest places were calculated, so a lower one may have been missed. Only the nearest neighbours are listed, so longer bonds may be left out.", "The remaining notes are on the crystal's structure and ground state.", "A real form can lie above another if it is made at high pressure or temperature. DFT can also misrank two forms, as r²SCAN puts rutile above anatase, and hcp Co above bcc.", "In our tests on compounds of Rh, Ir, Pd, Pt or Au with oxygen or a halogen, the gap in r²SCAN was typically 30 to 50% narrower than HSE06's, which may itself be too wide."], "caution": "Some of these results are doubtful; see the notes after them.", "values": {"host_band_gap_eV": 3.6, "stable_charges": [1, 0, -1], "transition_levels": [{"charges": "+1/0", "above_valence_band_eV": 2.62, "below_conduction_band_eV": 0.97}, {"charges": "0/-1", "above_valence_band_eV": 3.13, "below_conduction_band_eV": 0.46}]}, "structure": {"cell": {"a": 5.56, "b": 7.022, "c": 8.223, "alpha": 106.17, "beta": 95.71, "gamma": 110.17}, "sites": [["Na", "1a", -0.0083, -0.007, 0.0094], ["Au", "1a", 0.2297, 0.0044, 0.464], ["I", "1a", 0.3263, 0.6311, 0.1607], ["I", "1a", 0.331, 0.7065, 0.6967], ["I", "1a", 0.6397, 0.3518, 0.8476], ["I", "1a", 0.708, 0.3058, 0.3309], ["O", "1a", 0.0369, 0.382, 0.0881], ["O", "1a", 0.089, 0.7833, 0.5749], ["O", "1a", 0.1112, 0.7863, 0.2296], ["O", "1a", 0.1803, 0.7228, 0.8811], ["O", "1a", 0.3134, 0.233, 0.691], ["O", "1a", 0.3508, 0.2209, 0.3452], ["O", "1a", 0.4657, 0.6452, 0.3725], ["O", "1a", 0.4893, 0.3127, 0.0283], ["O", "1a", 0.6051, 0.9645, 0.7715], ["O", "1a", 0.6492, 0.6214, 0.8821], ["O", "1a", 0.7081, 0.046, 0.221], ["O", "1a", 0.8456, 0.3395, 0.5509]], "relaxed_in": "r²SCAN", "starting_structure": "a measured one from the Crystallography Open Database"}, "ground_state": {"method": "r²SCAN", "program": "our DFT code", "energy_above_hull_meV_per_atom": 7, "magnetic_order": "none"}, "notes_on_the_results": {"notes": ["As the Fermi level rises through the gap, the defect's charge goes from +1 to 0, then −1. (+1/0) lies 2.62 eV above the valence-band top and 0.97 eV below the conduction-band bottom. (0/−1) lies 3.13 eV above the valence-band top and 0.46 eV below the conduction-band bottom.", "Counting from the valence-band top, the study from r²SCAN's energies, in the same gap, has (+1/0) at 2.35 eV; (0/−1) unsettled at 3.45 eV. That study's energy at a charge of 0 isn't plain r²SCAN's, whose self-interaction tends to spread a carrier. The trapped electron's energy is taken from its orbital, as calculated in the same structure without that carrier. Not all of that study's levels are settled.", "At a charge of +1, it has 1 O at 1.05 Å. At a charge of 0, with one unpaired electron and 58% of the atoms' spin on one Au, it has 1 O at 1.03 Å. At a charge of −1, it has 1 O at 1.04 Å, and 2 O atoms have moved 0.7 to 0.8 Å away from it.", "With self-interaction taken out, the study in r²SCAN traps an electron 1.25 eV from the conduction-band bottom, at a charge of 0. Methods can differ by half an eV or more on such a carrier, even on one structure.", "In the study in r²SCAN, the last electron at a charge of −1 is bound hardly more deeply, if at all, than one that traps itself in the perfect crystal, which gains 0.87 eV with its self-interaction avoided. So it may belong or pass to the host, and that charge may not be stable. HSE06 often makes so wide a gap too narrow, by a few tenths of an eV or, in the widest, by over 2 eV, so levels may lie further from one edge or both than is given, and one just inside the true gap may be missed.", "The remaining notes are on the crystal's structure and ground state.", "The crystal lies 7 meV per atom above another structure of this formula, a measured one (COD 4336341) in space group P2_1/c."], "on_the_method": {"known_error": "This sort of defect wasn't checked systematically, but donors' levels deeper than 0.1 eV were 0.3 eV from measured ones on average, and anion vacancies' 0.5 eV."}}, "run_times": {"this_property": ["Our DFT code, r²SCAN single point (18 atoms, 48 k-points): 43 s on 4 vCPUs (Intel Xeon).", "Our DFT code, HSE06 single point with band energies (18 atoms, 48 k-points, bands at 5 k-points): 3.5 min on 16 vCPUs (AMD EPYC).", "Our DFT code, r²SCAN single point with band energies (18 atoms, 72 k-points, bands at 4 k-points): 12 s on 16 vCPUs (AMD EPYC).", "Our DFT code, r²SCAN DFPT Γ-point phonons, permittivity and Born charges with their ground state (18 atoms, 60 k-points, further k-points of its own for the field's response): 1.8 min on 16 vCPUs (AMD EPYC).", "pydefect, finite-size charge corrections, 21 runs: 2 to 5 s each on 4 vCPUs, summing to 67 s.", "Its runs, timed or not, include those on the perfect crystal, and the semilocal search for the defect's structures."]}}